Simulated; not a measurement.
{"formula": "Tl2HgUBr6", "space_group": "P1", "property": "orbital make-up of the electronic states", "method": {"name": "r²SCAN+U (U = 1 eV on uranium), with Löwdin's projections of the states", "program": "dft", "known_error": "We haven't tested it with a U on an f shell, and without a U another choice of orbitals often changes a share by 10 to 60% of itself, and typically moves a centre by 0.1 eV, or by 0.3 for an early metal's d and 0.7 for a metal's p."}, "notes": ["The DFT code projects the states on free atoms' orbitals, made orthogonal by Löwdin's method, and our own script averages over energy, so counts and shares are approximate.", "A shell's centre is the mean energy of the middle 80% of its filled states, over all its element's atoms, and its marks are the means around their 10% and 90% points. Its count includes its share of the bonds, so a formally empty shell has one too.", "Energies are from the valence-band top, and states are counted down to −12 eV, or −17 for Tl 6s, Tl 6p, Hg 5d, U 6d and Br 4p. A shell may have gaps between its marks, so its centre is a mean and needn't be a level. Weight in a distant band can pull a mark far out, and the centre too.", "The U lowers the filled states of the shell that it acts on and raises the empty ones, so these figures depend on its size.", "In reality the 5f states of U are much changed by spin–orbit coupling and by correlation, which are left out, so their figures are only a rough guide.", "The shares of the highest filled and the lowest empty state are means over any states that are degenerate with them. Those within 0.3 eV can differ, since a flatter band nearby can outweigh that state.", "The rest of the states lies in shells that aren't named, such as most elements' outer s, or in no orbital, as between the atoms. Most metals' empty p shells aren't projected on, so their neighbours' counts and shares take in part of that weight.", "The d shell of U is wide enough to take in part of the neighbours' states, so its weight in the filled states can be too high.", "These states are calculated without spin–orbit coupling, which would split Br 4p, Hg 5d and Tl 6p.", "The remaining notes are on the crystal's structure and ground state.", "The ground state's moments on uranium are the spins alone, without the orbital moments that spin–orbit coupling brings. The real moments on uranium, and their order, may be quite different, or they may vanish.", "In our tests on UO₂, CeO₂ and CeF₃, the gap in r²SCAN+U was about 1 to 3 eV too narrow (against the measured gaps in Chen and Kaltsoyannis, J. Phys. Chem. C 126, 11426, 2022; Lukens et al., Chemical Science, 2023; and Itoh et al., Journal of Luminescence, 2009).", "With spin–orbit coupling a gap in r²SCAN+U is usually too narrow, so it needn't be nearer the real one than the gap without.", "r²SCAN+U can choose the wrong magnetic order, or give one to a crystal that really has none."], "caution": "The crystal's structure or ground state is in some doubt; see the notes after the results.", "values": {"filled_shells": {"Tl 6s": {"electrons_per_atom": 2.0, "centre_eV": -3.78, "lower_mark_eV": -4.9, "upper_mark_eV": -0.9}, "Tl 6p": {"electrons_per_atom": 0.8, "centre_eV": null, "lower_mark_eV": null, "upper_mark_eV": -1.2}, "Hg 5d": {"electrons_per_atom": 10.0, "centre_eV": -4.27, "lower_mark_eV": -4.4, "upper_mark_eV": -4.2}, "U 6d": {"electrons_per_atom": 2.2, "centre_eV": null, "lower_mark_eV": null, "upper_mark_eV": -1.8}, "U 5f": {"electrons_per_atom": 2.8, "centre_eV": -0.76, "lower_mark_eV": -1.9, "upper_mark_eV": -0.1}, "Br 4p": {"electrons_per_atom": 5.3, "centre_eV": -1.88, "lower_mark_eV": -3.1, "upper_mark_eV": -1.0}}, "shares_within_0.3_eV_of_the_valence_band_top_percent": {"U 5f": 60, "Br 4p": 25, "Tl 6s": 2, "Tl 6p": 1, "the rest": 12}, "shares_within_0.3_eV_of_the_conduction_band_bottom_percent": {"U 5f": 84, "Br 4p": 13, "Tl 6p": 1, "the rest": 2}, "shares_of_the_highest_filled_state_percent": {"U 5f": 43, "Br 4p": 29, "Tl 6s": 3, "Tl 6p": 1, "the rest": 24}, "shares_of_the_lowest_empty_state_percent": {"U 5f": 86, "Br 4p": 11, "Tl 6p": 2, "the rest": 2}, "other_spins_edge_below_the_valence_band_top_eV": 0.24, "other_spins_edge_above_the_conduction_band_bottom_eV": 0.97, "top_and_bottom_have_opposite_spins": false}, "structure": {"cell": {"a": 7.351, "b": 8.03, "c": 8.698, "alpha": 66.78, "beta": 65.7, "gamma": 68.49}, "sites": [["Tl", "1a", 0, 0, 0], ["Tl", "1a", 0.4204, 0.4198, 0.5898], ["Hg", "1a", 0.1807, 0.1389, 0.5351], ["U", "1a", 0.656, 0.6169, 0.0408], ["Br", "1a", 0.0566, 0.6614, 0.8497], ["Br", "1a", 0.2494, 0.6004, 0.235], ["Br", "1a", 0.5121, 0.9684, 0.831], ["Br", "1a", 0.6292, 0.7846, 0.2803], ["Br", "1a", 0.7005, 0.4232, 0.8174], ["Br", "1a", 0.8025, 0.2726, 0.2654]], "relaxed_in": "r²SCAN+U (U = 1 eV on uranium)", "starting_structure": "a calculated one from the Alexandria database"}, "ground_state": {"method": "r²SCAN+U", "program": "dft", "energy_above_hull_meV_per_atom": 69, "magnetic_order": "ferromagnetic", "kind_of_order_is_decided_in_this_method": false}, "notes_on_the_results": {"notes": ["Part of Tl 6p lies far down, among the s bands, which pull its lower mark down to −14.0 eV, and can pull its centre too, which comes out at −3.65 eV, so neither is given as a value.", "Part of U 6d lies far down, among the s bands, which pull its lower mark down to −14.2 eV, and can pull its centre too, which comes out at −4.19 eV, so neither is given as a value.", "The remaining notes are on the crystal's structure and ground state.", "The crystal's relaxation moved far from the starting structure.", "The crystal's relaxation began in space group R3 with 10 atoms in the primitive cell, and didn't keep that symmetry.", "The magnetic order is undecided, since the lowest states are too close to rank with confidence. The spins lie 7.4 Å or more apart and hardly couple, so they would be paramagnetic at all but the lowest temperatures.", "The gap depends on the order: in r²SCAN+U and on the same k-points, another state, with opposed spins and no net moment, has a gap that is 0.08 eV wider.", "The electrons with a U may settle in several states, and this is the lowest that a search found in this cell. An order of f orbitals can distort a crystal far more here than it really does."]}, "run_times": {"this_property": ["r²SCAN+U single point with density of states (10 atoms, 4×4×4 k-mesh, 576-point k-mesh for the density of states, spin-polarised): 6.1 min on 16 vCPUs (Intel Xeon)."]}}